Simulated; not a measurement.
{"formula": "Cs2UI4Cl2", "space_group": "C2/m", "property": "magnetic ground state among collinear orders", "method": {"name": "r²SCAN+U (U = 1 eV on uranium)", "program": "dft", "known_error": "On oxides and halides of Ce and uranium we have tested it on only two measured magnets, which are too few to give its error."}, "notes": ["The moments are spins alone, and a site's is that within a sphere whose radius is about 0.4 of its atom's shortest bond.", "The values with spin–orbit coupling rest on a further run, with no atom moved and the spins started along c. All the others leave it out. A small change in an actinide's spin doesn't show that the coupling matters little.", "The moments on uranium are the spins alone, without the orbital moment, which opposes the spin and is usually as large or larger. The real moments on uranium, and their order, may be quite different, or they may vanish.", "In our tests on UO₂, CeO₂ and CeF₃, the gap in r²SCAN+U was about 1 to 3 eV too narrow (against the measured gaps in Chen and Kaltsoyannis, J. Phys. Chem. C 126, 11426, 2022; Lukens et al., Chemical Science, 2023; and Itoh et al., Journal of Luminescence, 2009).", "With spin–orbit coupling a gap in r²SCAN+U is usually too narrow, so it needn't be nearer the real one than the gap without."], "caution": "Some of these results are doubtful; see the notes after them.", "structure": {"cell": {"a": 13.663, "b": 8.532, "c": 6.822, "beta": 97.78}, "sites": [["Cs", "4i", 0.3411, 0, 0.706], ["U", "2a", 0, 0, 0], ["I", "8j", 0.1026, 0.2537, 0.7869], ["Cl", "4i", 0.1462, 0, 0.2816]], "relaxed_in": "r²SCAN+U (U = 1 eV on uranium)", "starting_structure": "a calculated one from the Alexandria database"}, "values": {"magnetic_order": "ferromagnetic", "kind_of_order_is_decided_in_this_method": false, "net_moment_μB_per_formula_unit": 2.0, "magnetisation_T": 0.059, "site_moments_μB": {"U": 1.9, "Cl": -0.04}, "with_spin_orbit": {"sizes_of_spin_moments_μB": {"U": 1.79}, "net_spin_moment_μB_per_formula_unit": 1.91}, "without_it_on_the_same_k_points": {"sizes_of_spin_moments_μB": {"U": 1.9}, "net_spin_moment_μB_per_formula_unit": 2.0}, "list_of_orders": [{"order": "spins opposed in all of the U–U pairs at 6.82 Å and half at 8.05 Å", "energy_meV_per_magnetic_atom": -0.2}, {"order": "spins opposed in none of the U–U pairs at 6.82 Å and half at 8.05 Å", "energy_meV_per_magnetic_atom": -0.1}, {"order": "spins opposed in none of the U–U pairs at 6.82 Å and all at 8.05 Å", "energy_meV_per_magnetic_atom": -0.1}, {"order": "spins opposed in all of the U–U pairs at 6.82 Å and all at 8.05 Å", "energy_meV_per_magnetic_atom": -0.1}, {"order": "parallel spins", "energy_meV_per_magnetic_atom": 0}]}, "ground_state": {"method": "r²SCAN+U", "program": "dft", "energy_above_hull_meV_per_atom": 8}, "notes_on_the_results": {"notes": ["By their coarse meshes of k-points, the list's energies can be several meV off.", "The lowest orders that were compared lie within 1 meV per magnetic atom of each other, so in this method the crystal would order only below about 10 K, if at all, unless other pairs of spins couple more strongly.", "The magnetic order is undecided, since the lowest states are too close to rank with confidence. One of them has opposed spins and no net moment, and the values are for another.", "No state is clearly lower than this one, of those found from seven collinear starts. The list's distances and energies, per U, are from rougher runs with fewer k-points, on the structure relaxed from parallel spins. With the full k-points, and relaxed only where that promised a gain, the best other state lies 0.2 meV per U lower. That is so slight that parallel spins are shown by convention. The gap depends on the order: in r²SCAN+U and on the same k-points, another state, with opposed spins and no net moment, has a gap that is 0.14 eV wider. The list leaves out further states, from 0.0 up.", "The electrons with a U may settle in several states, and this is the lowest that a search found in this cell."]}}